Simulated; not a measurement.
{"formula": "Rb6AgCl5", "space_group": "C2/m", "property": "refractive index and optical absorption", "method": {"name": "r²SCAN+rVV10 by independent particles, moved to HSE06's gap, without excitons, local fields, phonons or spin–orbit coupling", "program": "dft", "known_error": "In our tests on 54 crystals with direct gaps over 1.2 eV, it missed the refractive index measured below the gap by 3% on average, while Abbe numbers were about a quarter too high, and absorption near the edge was often only half the measured."}, "notes": ["The onsets share the error of HSE06's gap. In our tests on 80 compounds of Cu or Ag, HSE06 missed the measured gap by 0.35 eV on average, and was usually too narrow.", "Coordinates of k are in the reciprocal axes of the conventional cell.", "The remaining notes are on the crystal's structure and ground state.", "r²SCAN+rVV10 puts Cu's and Ag's filled d levels too high, so such a compound's gap is typically 1 to 2 eV too narrow, and can close."], "structure": {"cell": {"a": 8.132, "b": 14.079, "c": 8.125, "beta": 109.52}, "sites": [["Rb", "4i", 0.2607, 0, 0.7433], ["Rb", "8j", 0.2409, 0.3266, 0.7435], ["Ag", "2a", 0, 0, 0], ["Cl", "2d", 0, 0.5, 0.5], ["Cl", "4g", 0, 0.3329, 0], ["Cl", "4h", 0, 0.1631, 0.5]], "relaxed_in": "r²SCAN+rVV10", "starting_structure": "a calculated one from the Alexandria database"}, "values": {"refractive_index_at_long_wavelengths": 1.7, "electronic_permittivity": 2.88, "refractive_index_at_589_nm": 1.78, "birefringence_at_long_wavelengths": 0.002, "birefringence_at_589_nm": 0.005, "abbe_number": 8.9, "onset_of_direct_absorption_at_1_per_μm_eV": 3.36, "onset_above_band_gap_eV": 0.05, "onset_of_direct_absorption_at_10_per_μm_eV": 3.44, "direct_absorption_at_589_nm_per_μm": 0, "efficiency_of_an_ideal_solar_cell_0.5_μm_thick_by_direct_absorption_percent": 1.9}, "ground_state": {"method": "r²SCAN+rVV10", "program": "dft", "energy_above_hull_meV_per_atom": 65, "magnetic_order": "none"}, "notes_on_the_results": {"notes": ["Every transition is moved up by 0.32 eV, which makes the least direct gap 3.36 eV, as in HSE06. The band gap in HSE06 is 3.32 eV, and without phonons nothing is absorbed between the two.", "The transition across r²SCAN+rVV10's least direct gap, at the zone-boundary point k = (0, 0, 0.5), is allowed: its Kane energy 2|p|²/m is 1.85 eV, as a mean over polarisations.", "The polarisations' onsets lie close together: their spread, from where one reaches 1 per μm to where all do, is 0.05 eV.", "Up to 10 eV, the mean ε₂, smoothed by 0.1 eV, has peaks of 4.4 at 3.6 eV, 4.9 at 3.9 eV, 2.4 at 6.5 eV and 2.2 at 8.5 eV."]}, "run_times": {"this_property": ["HSE06 single point with band energies (12 atoms, 18 k-points, bands at 8 k-points): 10 s on 16 vCPUs (AMD EPYC).", "r²SCAN+rVV10 single point with independent-particle optics (12 atoms, 36 k-points, 129 bands, k·p interpolation between the k-points): 68 s on 4 vCPUs (Intel Xeon).", "r²SCAN+rVV10 single point with independent-particle optics (12 atoms, 36 k-points, 1 k-point for the optics, 30 empty bands): 56 s on 4 vCPUs (Intel Xeon).", "Together these used 11 vCPU-minutes."]}}